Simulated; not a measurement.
{"formula": "Ni2TiGa", "space_group": "Fm-3m", "property": "orbital make-up of the electronic states", "method": {"name": "r²SCAN, with Löwdin's projections of the states", "program": "our DFT code", "known_error": "In our tests on 61 crystals, our DFT code and VASP agreed within 0.05 eV on a centre and 1 point on a share nine times in ten, but another choice of orbitals often changes a share by 10 to 60% of itself, and typically moves a centre by 0.1 eV, or by 0.3 for an early metal's d and 0.7 for a metal's p."}, "notes": ["Our DFT code projects the states on free atoms' orbitals, made orthogonal by Löwdin's method, and our own script averages over energy, so counts and shares are approximate.", "A shell's centre is the mean energy of the middle 80% of its filled states, over all its element's atoms, and its marks are the means around their 10% and 90% points. Its count includes its share of the bonds, so a formally empty shell has one too.", "Energies are from the Fermi level, and states are counted down to −12 eV, or −17 for Ti 3d, Ga 4s and Ga 4p. A shell may have gaps between its marks, so its centre is a mean and needn't be a level. Weight in a distant band can pull a mark far out, and the centre too.", "Densities of states are of both spins, and are converged to about 5%, except beside narrow peaks and in dips. Those at the Fermi level are averaged over about 0.1 eV, so beside a steep edge they take in its tail.", "The rest of the states lies in shells that aren't named, such as most elements' outer s, or in no orbital, as between the atoms. Most metals' empty p shells aren't projected on, so their neighbours' counts and shares take in part of that weight."], "values": {"filled_shells": {"Ni 3d": {"electrons_per_atom": 8.8, "centre_eV": -2.35, "lower_mark_eV": -3.7, "upper_mark_eV": -1.0}, "Ti 3d": {"electrons_per_atom": 2.9, "centre_eV": -2.6, "lower_mark_eV": -5.3, "upper_mark_eV": -0.4}, "Ga 4s": {"electrons_per_atom": 1.2, "centre_eV": -7.81, "lower_mark_eV": -9.4, "upper_mark_eV": -3.8}, "Ga 4p": {"electrons_per_atom": 2.8, "centre_eV": -3.75, "lower_mark_eV": -6.1, "upper_mark_eV": -0.9}}, "states_at_the_fermi_level_per_eV_per_atom": 0.84, "mean_states_per_eV_per_atom_in_ranges_from_the_fermi_level": {"−1.5 to 0 eV": 0.57, "−0.3 to 0 eV": 0.7, "0 to 0.3 eV": 0.79, "0 to 1.5 eV": 0.72}, "shares_at_the_fermi_level_percent": {"Ni 3d": 48, "Ti 3d": 35, "Ga 4p": 10, "Ga 4s": 1, "the rest": 5}, "states_at_the_fermi_level_per_eV_per_atom_of_its_element": {"Ni 3d": 0.81, "Ti 3d": 1.17, "Ga 4s": 0.026, "Ga 4p": 0.35}}, "structure": {"cell": {"a": 5.833}, "sites": [["Ni", "8c", 0.25, 0.25, 0.25], ["Ti", "4a", 0, 0, 0], ["Ga", "4b", 0.5, 0.5, 0.5]], "relaxed_in": "r²SCAN", "starting_structure": "a measured one from the Crystallography Open Database"}, "ground_state": {"method": "r²SCAN", "program": "our DFT code", "energy_above_hull_meV_per_atom": 0, "magnetic_order": "none"}, "notes_on_the_results": {"notes": ["Within 1.5 eV of the Fermi level the density of states, per eV and atom and averaged over about 0.1 eV, is highest (1.84) at the upper end of that range. Within 1.5 eV of the Fermi level it is lowest (0.11) at −1.10 eV."]}, "run_times": {"this_property": ["Our DFT code, r²SCAN single point with density of states (4 atoms, 11×11×11 k-mesh, 20×20×20 k-mesh for the density of states): 6 s on 4 vCPUs (AMD EPYC)."]}}